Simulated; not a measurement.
{"formula": "YNiSb", "space_group": "F-43m", "property": "the band gap in LAK, TASK, mTASK or HLE17, semilocal stand-ins for a hybrid", "method": {"name": "a meta-GGA made for gaps, starting from the crystal as relaxed in r²SCAN", "program": "VASP 6.6.1", "settings": {"functional": "TASK"}, "run_in": "TASK", "in_general": "Each meta-GGA is self-consistent on the ground state's structure and magnetic order, without spin–orbit coupling. In our tests against measured gaps, mean errors for s–p semiconductors and wide-gap insulators were: TASK +0.1 and −0.5 eV, mTASK +0.4 and +0.5, LAK −0.2 and −2.4, HLE17 −0.3 and −1.7, and r²SCAN −0.6 and −2.5. All were low for oxides with empty d shells, and TASK averaged −0.7 in oxides and fluorides. VASP gives the levels, and our own scripts find the band edges. Any check in GPAW calls Libxc through a wrapper of our own for LAK and HLE17, and makes some of its PAW files afresh."}, "structure": {"cell": {"a": 6.33}, "sites": [["Y", "4a", 0, 0, 0], ["Ni", "4c", 0.25, 0.25, 0.25], ["Sb", "4b", 0.5, 0.5, 0.5]], "relaxed_in": "r²SCAN", "starting_structure": "a measured one from the Crystallography Open Database"}, "values": {"band_gap_in_TASK_in_eV": 0.53, "excess_of_the_least_direct_gap_over_the_band_gap_in_TASK_in_eV": 0.87}, "notes_on_the_results": {"notes": ["Band gap in TASK, by VASP, on the structure that r²SCAN gave: 0.53 eV, indirect, from Γ to X. The least direct gap is 1.40 eV, at a point near k = (0.11, 0.04, 0). Here k is in the reciprocal axes of the conventional cell.", "Band gap in r²SCAN itself, by our DFT code in the ground state: 0.40 eV, indirect, from Γ to X."]}, "run_times": {"this_calculation": ["VASP, TASK ground state and band-edge search (3 atoms, 7×7×7 k-mesh): 81 s on 16 vCPUs (Intel Xeon)."]}}